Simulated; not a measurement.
{"formula": "AgMgF3", "space_group": "R-3", "property": "effective masses", "method": {"name": "r²SCAN without spin–orbit coupling or phonons, as the bare bands' conductivity masses, averaged over each edge's carriers at 300 K", "program": "Our DFT code and BoltzTraP2 26.3.1", "known_error": "We have no test on bands as narrow as its holes', whose masses depend strongly on the functional, and whose real carriers often hop as small polarons, while in our tests the electrons' masses of 12 semiconductors were 8% off HSE06's."}, "notes": ["A carrier's mass is the harmonic mean over directions.", "The distance to the next band is the least at one k-point, among the states within 0.1 eV of the edge.", "Spin–orbit coupling splits a degenerate valence top, and can make the holes' density-of-states mass lighter.", "The remaining notes are on the crystal's structure and ground state.", "r²SCAN puts Cu's and Ag's filled d levels too high, so such a compound's gap is typically 1 to 2 eV too narrow, and can close."], "structure": {"cell": {"a": 5.293, "c": 16.491}, "sites": [["Ag", "6c", 0, 0, 0.1443], ["Mg", "6c", 0, 0, 0.339], ["F", "18f", 0.0095, 0.3874, 0.9329]], "relaxed_in": "r²SCAN", "starting_structure": "a calculated one from the Alexandria database"}, "values": {"electron_mass_mₑ": 0.58, "electron_masses_by_direction_mₑ": {"in the ab plane": 0.61, "along c": 0.54}, "electron_density_of_states_mass_mₑ": 0.58, "effective_density_of_conduction_states_at_300_K_per_cm3": 1.1e+19, "conduction_bottom_at": "Γ", "distance_to_the_next_conduction_band_eV": "over 5", "hole_mass_mₑ": 6.8, "hole_masses_by_direction_mₑ": {"in the ab plane": 8.7, "along c": 4.7}, "hole_density_of_states_mass_mₑ": 18, "effective_density_of_valence_states_at_300_K_per_cm3": 2e+21, "valence_top_at": "Γ", "distance_to_the_next_valence_band_eV": 0.0}, "ground_state": {"method": "r²SCAN", "program": "our DFT code", "energy_above_hull_meV_per_atom": 46, "magnetic_order": "none"}, "repeats": [{"of": "a calculation of effective masses", "report": ["Carrier masses, on the structure that our DFT code relaxed, by BoltzTraP2 on VASP's bands in r²SCAN without spin–orbit coupling, whose gap is 2.46 eV. They are averaged over the carriers in all of a band edge's valleys at 300 K, with one relaxation time.", "Electrons, whose edge lies at Γ: 0.61 mₑ in the ab plane and 0.54 along c, with a harmonic mean of 0.58. Their density-of-states mass, with all bands and valleys, is 0.58 mₑ. At the edge's own wavevector, the next band lies 5.41 eV higher. Among the states within 0.1 eV of the edge, that vertical distance falls to about 5.16 eV.", "Holes, whose edge lies at Γ: 8.74 mₑ in the ab plane and 4.67 along c, with a harmonic mean of 6.77. Their density-of-states mass, with all bands and valleys, is 18.5 mₑ. Two bands meet at the edge, to within 5 meV.", "Each run chooses its own uniform k-mesh, which here has 432 points, so part of any difference from another run may be the mesh's.", "A check of the slopes at some points suggests that the interpolation makes the holes about 10% too heavy."], "run_times": {"this_calculation": ["BoltzTraP2, band interpolation and Boltzmann transport (10 atoms, 5 bands, 423 irreducible k-points): 13 s on 4 vCPUs (AMD EPYC)."]}}], "notes_on_the_results": {"notes": ["Electrons, whose edge lies at Γ: 0.61 mₑ in the ab plane and 0.54 along c, with a harmonic mean of 0.58. Their density-of-states mass, with all bands and valleys, is 0.58 mₑ. At the edge's own wavevector, the next band lies 5.41 eV higher. Among the states within 0.1 eV of the edge, that vertical distance falls to about 5.16 eV.", "Two bands meet at the valence top, to within 5 meV.", "The remaining notes are on the crystal's structure and ground state.", "The crystal lies 46 meV per atom above another structure of this formula, one from the Materials Project in space group R-3c."]}, "run_times": {"this_property": ["Our DFT code, r²SCAN single point with band energies, 3 runs (10 atoms, 81 k-points): from 5 s (bands at 1 k-point) to 10 s (bands at 89 k-points) on 4 vCPUs (AMD EPYC), summing to 25 s.", "Our DFT code, r²SCAN single point with band energies, 3 runs (10 atoms, 81 k-points): from 8 s to 10 s (both of those: bands at 320 k-points) on 16 vCPUs (AMD EPYC), summing to 27 s.", "BoltzTraP2, band interpolation and Boltzmann transport (10 atoms, 5 bands, 423 irreducible k-points): 11 s on 4 vCPUs (AMD EPYC).", "Together these used 9.6 vCPU-minutes."]}}